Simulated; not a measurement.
{"formula": "SrRh4As2", "space_group": "P4_2/mnm", "property": "plasma frequency and Fermi velocity", "method": {"name": "r²SCAN", "program": "The DFT code and BoltzTraP2 26.3.1", "known_error": "In our tests on 28 metals, its plasma frequencies missed the measured ones by 13% in the median and were mostly too high, most of all in the magnets Fe and FeSn, at 1.7 and 2.6 times the measured."}, "notes": ["BoltzTraP2 interpolated the bands from 236 irreducible k-points. The sums over the Fermi surface are at 300 K, without spin–orbit coupling. The plasma frequency is Drude's, unscreened. All electrons are taken to have one mean free path λ, which isn't calculated. Correlations that make electrons heavier are left out."], "values": {"plasma_frequency_eV": 3.88, "rms_fermi_velocity_1e5_m_per_s": 4.23, "resistivity_times_mean_free_path_1e-16_ohm_m2": 14.3, "lowest_plasma_frequency_eV": 2.78, "highest_plasma_frequency_eV": 5.44, "resistivity_times_mean_free_path_along_best_axis_1e-16_ohm_m2": 7.29, "resistivity_times_mean_free_path_along_worst_axis_1e-16_ohm_m2": 27.7}, "structure": {"cell": {"a": 7.83, "c": 3.824}, "sites": [["Sr", "2a", 0, 0, 0], ["Rh", "8i", 0.1615, 0.5767, 0], ["As", "4f", 0.2711, 0.2711, 0]], "relaxed_in": "r²SCAN", "starting_structure": "a calculated one from the Alexandria database"}, "ground_state": {"method": "r²SCAN", "program": "dft", "energy_above_hull_meV_per_atom": 18, "magnetic_order": "none"}, "notes_on_the_results": {"notes": ["The plasma frequency is 2.78 eV in the ab plane and 5.44 along c, with a root mean square of 3.88. On their own k-mesh, these sums have 0.54 states per eV and atom at the Fermi level.", "The resistivity times λ is 27.7 × 10⁻¹⁶ Ω m² in the ab plane and 7.29 along c, with a harmonic mean of 14.3."]}, "run_times": {"this_property": ["r²SCAN single point with band energies (14 atoms, 180 k-points, bands at 42 k-points): 34 s on 4 vCPUs (AMD EPYC).", "r²SCAN single point with band energies, 4 runs (14 atoms, 180 k-points): from 14 s (bands at 100 k-points) to 28 s (bands at 320 k-points) on 16 vCPUs (AMD EPYC), summing to 82 s.", "BoltzTraP2, band interpolation and Boltzmann transport, 3 runs (14 atoms, 8 bands): from 3 s (42 irreducible k-points) to 4 s (236 irreducible k-points) on 4 vCPUs (Intel Xeon), summing to 10 s.", "Together these used 25 vCPU-minutes."]}}